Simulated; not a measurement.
{"formula": "SrRh3Si2", "space_group": "Imma", "property": "electric field gradients and quadrupole couplings", "method": {"name": "r²SCAN", "program": "dft", "known_error": "In our tests on 74 crystals, 83 quadrupole couplings of various elements lay typically 10% from the measured ones, and within 25% four times in five, though small ones can be far off."}, "notes": ["The gradients are for atoms at rest. Vzz is the tensor's principal value of largest size. A coupling is the size of eQVzz/h, for the isotope's tabulated quadrupole moment Q (Stone, IAEA, INDC(NDS)-0833, 2021). A site's number counts its element's sites in the structure's order."], "caution": "Some of these results are doubtful; see the notes after them.", "structure": {"cell": {"a": 7.038, "b": 9.883, "c": 5.679}, "sites": [["Sr", "4e", 0, 0.25, 0.7249], ["Rh", "4c", 0.25, 0.25, 0.25], ["Rh", "8f", 0.282, 0, 0], ["Si", "8h", 0, 0.0775, 0.2032]], "relaxed_in": "r²SCAN", "starting_structure": "a calculated one, made by putting other elements into a structure from the Materials Project or the Crystallography Open Database and relaxing it with the learned potential PET-OMat"}, "values": {"sites": {"Sr": {"Vzz_1e21_V_per_m2": 8.62, "asymmetry": 0.12, "Vzz_axis": "along a (towards a neighbouring Sr)", "isotope": "87Sr", "quadrupole_coupling_size_MHz": 63.6, "highest_NQR_line_MHz": 10.6}, "Rh1": {"Vzz_1e21_V_per_m2": 4.42, "asymmetry": 0.12}, "Rh2": {"Vzz_1e21_V_per_m2": 2.72, "asymmetry": 0.56}, "Si": {"Vzz_1e21_V_per_m2": -3.29, "asymmetry": 0.68}}}, "ground_state": {"method": "r²SCAN", "program": "dft", "energy_above_hull_meV_per_atom": 0, "magnetic_order": "none"}, "notes_on_the_results": {"notes": ["At Rh1, Rh2 and Si, a coarser mesh of k-points may change the gradient by up to a quarter, or by 0.04 × 10²¹ V/m² where it is small."]}, "run_times": {"this_property": ["r²SCAN single point with electric field gradients, 2 runs (12 atoms): 8 s (576 k-points) and 17 s (1,152 k-points) on 16 vCPUs (AMD EPYC)."]}}